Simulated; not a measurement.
{"formula": "K2GeF6", "space_group": "P-3m1", "property": "band gap under pressure", "method": {"name": "r²SCAN, from cells of slightly less and more volume with the shape and atoms relaxed, at 0 K", "program": "dft", "known_error": "In our tests of r²SCAN on nine mostly stiff crystals without moments, the gap's dE/d ln V was on average 1.0 eV from the measured one and its dE/dP 7 meV per GPa, though a soft crystal's error per GPa can be many times that."}, "notes": ["The remaining notes are on the crystal's structure and ground state.", "The gap of a halide in r²SCAN is typically 25 to 35% too narrow, by our tests."], "values": {"gap_slope_with_pressure_meV_per_GPa": 89.9, "gap_slope_with_log_volume_eV": -3.03, "least_direct_gap_slope_with_log_volume_eV": -2.91, "hydrostatic_bulk_modulus_GPa": 33.7}, "structure": {"cell": {"a": 5.61, "c": 4.614}, "sites": [["K", "2d", "1/3", "2/3", 0.2991], ["Ge", "1a", 0, 0, 0], ["F", "6i", 0.1539, 0.8461, 0.7805]], "relaxed_in": "r²SCAN", "starting_structure": "a measured one from the Crystallography Open Database"}, "ground_state": {"method": "r²SCAN", "program": "dft", "energy_above_hull_meV_per_atom": 0, "band_gap_eV": 7.27, "magnetic_order": "none"}, "notes_on_the_results": {"notes": ["With 2% less and more volume (steps of 0.02 in ln V), and the shape and atoms relaxed, the pressure changes by +0.72 and −0.63 GPa, which is a bulk modulus of 33.7 GPa. Each 1% of volume changes a by 0.28% and c by 0.44%.", "The r²SCAN gap changes by +61 meV when squeezed and by −60 meV when stretched, so dE/d ln V is −3.03 eV and dE/dP is 89.9 meV per GPa.", "The least direct gap changes by +59 meV when squeezed and by −57 meV when stretched, so its dE/d ln V is −2.91 eV and its dE/dP is 86.5 meV per GPa."]}, "run_times": {"this_property": ["r²SCAN relaxation in a fixed cell, 5 runs (9 atoms, 384 k-points): from 5 s (1 step) to 16 s (4 steps) on 16 vCPUs (AMD EPYC), summing to 44 s.", "r²SCAN single point with band energies, 3 runs (9 atoms, 80 k-points): from 7 s (bands at 53 k-points) to 8 s (bands at 59 k-points) on 4 vCPUs (AMD EPYC), summing to 23 s.", "Together these used 13 vCPU-minutes."]}}